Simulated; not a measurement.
{"formula": "CaCuGa4", "space_group": "Cmcm", "property": "optical response and colour of a metal", "method": {"name": "r²SCAN", "program": "dft", "known_error": "In our tests on 21 metals, its reflectance near 633 nm missed the measured one by 4 percentage points in the median, but by 19 to 28 in copper, TiN and AuAl₂, and in an earlier test by 38 in VN."}, "notes": ["The spectrum is that of independent particles, without local fields or spin–orbit coupling. The free electrons' damping isn't calculated, but taken as 0.1 eV. The transitions between bands are smeared by 0.1 eV, and their lifetimes, which would smooth peaks and dips, are left out.", "A reflectance is a flat surface's at normal incidence, and the colour is that of its mirror reflection in daylight. They and ε are means over polarisations. The film is free-standing and has that mean ε, and the sunlight is AM1.5G. The sphere is far smaller than the wavelength, and a value for a range is a mean over photon energy.", "The lowest plasmon is taken as the first energy at which ε₁ rises through zero with an ε₂ under 2, or under 5 if that zero is sharp. The strongest peak of energy loss can lie far higher. Over 8 eV ε₁ often grazes zero, so the plasmon can be many eV wide, and another zero could have counted. Its energy hasn't been tested against measurement."], "values": {"unscreened_plasma_energy_of_free_electrons_eV": 5.53, "least_unscreened_plasma_energy_over_polarisations_eV": 5.17, "polarisation_of_plasmon_and_onset": "along a", "lowest_plasmon_eV": 13.62, "interband_onset_eV": null, "reflectance_percent": {"450 nm": 69, "550 nm": 72, "633 nm": 74, "650 nm": 73}, "permittivity_at_633_nm": {"ε1": -22, "ε2": 33}, "interband_ε2": {"0.5 eV": 103, "0.75 eV": 77, "1 eV": 54, "1.25 eV": 45, "1.5 eV": 46, "2 eV": 30, "3 eV": 13, "5 eV": 5.0}, "plasmonic_quality_−ε1/ε2_at_633_nm": 0.67, "colour_CIELAB": {"L*": 88, "a*": 0, "b*": 3, "C*": 3}, "sunlight_absorbed_by_an_opaque_piece_percent": 27, "daylight_through_a_10_nm_film_percent": 15, "width_of_hyperbolic_range_eV": 0.0, "absorption_of_a_small_sphere_in_water_um2_per_um3": {"400 to 700 nm": 11, "700 to 1350 nm": 2.9}, "mean_interband_ε2_from_800_to_2500_nm": 63}, "structure": {"cell": {"a": 4.115, "b": 15.353, "c": 6.738}, "sites": [["Ca", "4c", 0, 0.3779, 0.25], ["Cu", "4c", 0, 0.7252, 0.25], ["Ga", "4a", 0, 0, 0], ["Ga", "4c", 0, 0.5676, 0.25], ["Ga", "8f", 0, 0.1819, 0.0538]], "relaxed_in": "r²SCAN", "starting_structure": "a calculated one from the Alexandria database"}, "ground_state": {"method": "r²SCAN", "program": "dft", "energy_above_hull_meV_per_atom": 46, "magnetic_order": "none"}, "notes_on_the_results": {"notes": ["The free electrons' plasma energy is 5.53 eV (6.2 along a, 5.2 along b and 5.2 along c). The plasmon is given for light polarised along a, where the crystal conducts best. With the transitions between bands, the lowest plasmon lies at 13.62 eV, where that polarisation's ε₁ rises through zero and ε₂, with the free electrons' part, is 0.28.", "For light polarised along a, the ε₂ of the transitions between bands is already over 1 at 0.3 eV, the lowest energy that is looked at, so no onset is given. A clear window, in which it stays under 1 just above the plasmon, is looked for only where the plasmon lies under 5 eV.", "At 633 nm, depending on the polarisation, it reflects 75% along a, 76% along b and 73% along c, a contrast of 2 points by the unrounded values.", "The absorption of a small sphere of it in water has no strong, clear peak between 0.5 and 5 eV, but rises to 92 μm² per μm³ by 5 eV. The sphere's plasmon needs ε₁ near −3.5 and a small ε₂."]}, "run_times": {"this_property": ["r²SCAN single point with independent-particle optics (12 atoms, 360 k-points, 180-point k-mesh for the optics, 156 bands, k·p interpolation between the k-points): 2.7 min on 4 vCPUs (AMD EPYC)."]}}